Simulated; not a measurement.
{"formula": "AgCoO2", "space_group": "P6_3/mmc", "property": "point defect", "of": {"defect": "F on O's site", "site": ["O", "4e", 0, 0, 0.0861]}, "method": {"name": "HSE06 supercell at one k-point, with the atoms held where r²SCAN left them after a search in PBEsol, and corrected for its size", "program": "VASP 6.6.1, with our DFT code for the band gap and the permittivities, and pydefect 0.10.1 for the correction"}, "notes": ["Charges from +1 to −1 were calculated, in a supercell of 144 atoms whose images lie 8.6 Å apart. There, at one mean-value k-point, away from Γ, VASP relaxed eleven defect structures with PBEsol, and then, with r²SCAN, the best at each charge that the defect held. A relaxation stops, often at its first step in the second functional, once it is predicted to gain under 4 meV more in the first or 8 meV in the second, and that gain is counted. One that runs out of steps may have up to 50 meV left. The size correction (after Kumagai and Oba) uses a static permittivity of 11.2 to 13.1 by axis. Of two sites it is on the one that is lowest at a charge of +1, by 0.00 eV in PBEsol. Its other charges were started only there, and on another site its levels may differ.", "Only the nearest neighbours are listed, so longer bonds may be left out. The host's Co may turn high-spin beside a defect, which wasn't sought, so lower states may have been missed.", "HSE06 may make the gap of a non-magnetic compound of Co far too wide, as it does pyrite's by over 1 eV, so levels may lie nearer one edge or both than is given.", "The remaining notes are on the crystal's structure and ground state.", "r²SCAN puts Cu's and Ag's filled d levels too high, so such a compound's gap is typically 0.8 to 1.5 eV too narrow, and can close."], "caution": "Some of these results are doubtful; see the notes after them.", "values": {"host_band_gap_eV": 2.76, "stable_charges": [1, 0], "further_charges_may_be_stable": true, "transition_levels": [{"charges": "+1/0", "above_valence_band_eV": 2.05, "below_conduction_band_eV": 0.71}]}, "structure": {"cell": {"a": 2.859, "c": 24.565}, "sites": [["Ag", "2a", 0, 0, 0], ["Ag", "2c", "1/3", "2/3", 0.25], ["Co", "4f", "1/3", "2/3", 0.625], ["O", "4e", 0, 0, 0.0861], ["O", "4f", "1/3", "2/3", 0.1639]], "relaxed_in": "r²SCAN", "starting_structure": "a calculated one from the Materials Project"}, "ground_state": {"method": "r²SCAN", "program": "our DFT code", "energy_above_hull_meV_per_atom": 0, "magnetic_order": "none"}, "notes_on_the_results": {"notes": ["VASP then ran HSE06 on three of the defect's structures and on the perfect cell, with the atoms held. Those are the states that were stable in r²SCAN or might become so, and the hybrid hasn't tested any other charge. The valence-band top is the perfect cell's highest level, moved by r²SCAN's step from its k-point to the true top, and the gap of 2.8 eV is HSE06's by our DFT code.", "As the Fermi level rises through the gap, the defect's charge goes from +1 to 0. (+1/0) lies 2.05 eV above the valence-band top and 0.71 eV below the conduction-band bottom. No negative state was found to be stable in the gap.", "Counting from the valence-band top, the study from r²SCAN's energies, in the same gap, has (+1/0) at 2.03 eV.", "At a charge of +1, it has 3 Co at 2.00 Å and 1 Ag at 2.19 Å, where O had 3 Co at 1.91 Å and 1 Ag at 2.12 Å. At a charge of 0, with one unpaired electron and 59% of the atoms' spin on one Co, it has 3 Co at 2.00 to 2.04 Å and 1 Ag at 2.15 Å, where O had 3 Co at 1.91 Å and 1 Ag at 2.12 Å.", "At a charge of 0, HSE06 leaves a force of 1.6 eV/Å, net of any in the perfect cell, on an atom, so that state might gain up to some tenths of an eV by relaxing.", "At a charge of −1 the extra electrons spread widely from each of the search's usual starting structures that settled in PBEsol, whose conduction band lies too low. So four distorted starting structures were relaxed again at a k-point where that band lies 0.44 eV higher. None gave a settled structure with those electrons localised in the gap. A DX centre isn't ruled out."], "on_the_method": {"known_error": "Twenty donors' levels were 0.13 eV from measured ones on average, but the eight deeper than 0.1 eV were 0.3 off and the worst 1.2."}}, "run_times": {"this_property": ["Our DFT code, r²SCAN single point (16 atoms, 64 k-points): 5 s on 4 vCPUs (AMD EPYC).", "Our DFT code, HSE06 single point with band energies (16 atoms, 200 k-points, bands at 4 k-points): 2.2 min on 16 vCPUs (Intel Xeon).", "Our DFT code, r²SCAN single point with band energies (16 atoms, 200 k-points, bands at 4 k-points): 9 s on 4 vCPUs (AMD EPYC).", "Our DFT code, r²SCAN DFPT Γ-point phonons, permittivity and Born charges with their ground state (16 atoms, 242 k-points, further k-points of its own for the field's response): 3.3 min on 16 vCPUs (Intel Xeon).", "pydefect, finite-size charge corrections, 17 runs: 2 to 6 s each on 4 vCPUs, summing to 49 s.", "Its runs, timed or not, include those on the perfect crystal, and the semilocal search for the defect's structures."]}}